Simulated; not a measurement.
{"formula": "Ca2CuZn2As3", "space_group": "P6_3/mmc", "property": "relaxed structure and formation energy", "method": {"name": "r²SCAN", "program": "dft", "known_error": "On compounds other than oxides and halides in our tests, it missed measured formation enthalpies by 0.06 eV per atom and volumes by 1.6% on average. Its competing phases and elements may have used any of our builds. Put on one zero, their energies agreed within 0.13 meV per atom in nine of ten, but about one magnetic run in fifty ended in another state."}, "notes": ["A learned potential took the relaxation's first steps, and DFT finished it. No distortion of lower symmetry was looked for, except any that an order of spins or orbitals brings, so the crystal may be unstable against one.", "The hull is built from a list of measured and predicted phases of these elements, in the same method. Most of those were relaxed by a learned potential and then loosely by DFT, which in a few left the potential's cell as it was.", "In our tests the cohesive energies of 22 transition metals missed by 0.4 eV per atom on average, and a compound carries its elements' errors in proportion.", "A label such as As1 counts that element's sites, in the structure's order.", "Our list of phases has no other structure of this formula, so none was compared."], "caution": "Some of these results are doubtful; see the notes after them.", "values": {"formation_energy_eV_per_atom": -0.861, "energy_above_hull_meV_per_atom": 0, "cohesive_energy_eV_per_atom": 3.31, "band_gap_eV": 0.37, "gap_is_direct": true, "least_direct_gap_eV": 0.37, "density_g_per_cm3": 5.07, "volume_Å3_per_atom": 20.43, "magnetic_order": "none", "dimensions_of_bonding": 3, "is_polar": false, "nearest_neighbours_Å": {"Cu–As": 2.4, "Zn–As": 2.51, "Ca–As": 3.01}, "neighbours": {"Ca": "6 As (3 at 3.01 and 3 at 3.11 Å) and 3 Cu at 3.11 Å [CaAs₆ octahedron, angles 84 to 94°]", "Cu": "3 As at 2.40 Å and 6 Ca at 3.11 Å [CuAs₃ trigonal plane]", "Zn": "4 As (3 at 2.51 and 1 at 2.59 Å) and 3 Zn at 3.02 Å [ZnAs₄ tetrahedron]", "As1": "3 Cu at 2.40 Å and 6 Ca at 3.11 Å", "As2": "4 Zn (3 at 2.51 and 1 at 2.59 Å) and 3 Ca at 3.01 Å"}, "shortest_distances_of_other_pairs_Å": {"Ca–Zn": 3.52, "Ca–Ca": 3.96}, "lowest_mixture_of_other_formulas": [{"formula": "Ca3Cu2Zn2As4", "space_group": "P-3m1", "share_of_atoms": 0.688, "formation_energy_eV_per_atom": -0.885, "structure_is_from": "Alexandria"}, {"formula": "CaZn2As2", "space_group": "P-3m1", "share_of_atoms": 0.312, "formation_energy_eV_per_atom": -0.806, "structure_is_from": "the Materials Project"}], "energy_above_that_mixture_meV_per_atom": -1}, "structure": {"cell": {"a": 4.153, "c": 21.88}, "sites": [["Ca", "4e", 0, 0, 0.1595], ["Cu", "2c", "1/3", "2/3", 0.25], ["Zn", "4f", "1/3", "2/3", 0.542], ["As", "2d", "1/3", "2/3", 0.75], ["As", "4f", "1/3", "2/3", 0.0766]], "relaxed_in": "r²SCAN", "before_relaxation": {"source": "a calculated one, made by putting other elements into a structure from the Materials Project or the Crystallography Open Database and relaxing it with the learned potential PET-OMat", "space_group": "P6_3/mmc", "cell": {"a": 4.195, "c": 22.061}, "sites": [["Ca", "4e", 0, 0, 0.1595], ["Cu", "2c", "1/3", "2/3", 0.25], ["Zn", "4f", "1/3", "2/3", 0.5428], ["As", "2d", "1/3", "2/3", 0.75], ["As", "4f", "1/3", "2/3", 0.0774]]}}, "notes_on_the_results": {"notes": ["With a gap as narrow as this crystal's, r²SCAN can put the wrong valley lowest, as it does in Ge.", "Through its 6 As, Ca shares a face with 1 Ca, edges with 6 Ca, 3 Cu and 3 Zn, and corners with 6 Ca (Ca–As–Ca 135°), 3 Cu and 6 Zn. Through its 3 As, Cu shares edges with 6 Ca, and corners with 6 Ca and 6 Cu (Cu–As–Cu 120°). Through its 4 As, Zn shares edges with 3 Ca and 3 Zn, and corners with 6 Ca and 6 Zn (Zn–As–Zn 111°).", "The formation energy is relative to fcc Ca, fcc Cu, hcp Zn and black As (not its usual form).", "The relaxed crystal is itself among the listed phases, one built by analogy with a form of Ca₂CuZn₂P₃.", "No moments survive from a start with parallel spins.", "The band gap is direct, at Γ.", "In r²SCAN, a gap as narrow as this crystal's is often half the real one, or less."]}, "run_times": {"relaxation_and_ground_state": ["The learned potential PET-MAD, first guess at the structure, which DFT may not use (16 atoms): 8 s on 4 vCPUs (AMD EPYC).", "r²SCAN single point, 5 runs (16 atoms): from 10 s (72 k-points, light settings) to 22 s (200 k-points) on 4 vCPUs (AMD EPYC), summing to 89 s.", "r²SCAN relaxation (16 atoms, 98 k-points, 5 steps): 14 s on 16 vCPUs (AMD EPYC).", "r²SCAN single point with band energies (16 atoms, 128 k-points, bands at 66 k-points): 16 s on 16 vCPUs (AMD EPYC).", "r²SCAN single point with band energies (16 atoms, 128 k-points, bands at 3 k-points): 18 s on 4 vCPUs (AMD EPYC).", "Together these used 16 vCPU-minutes."]}}